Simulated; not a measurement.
{"formula": "Pt5InP", "space_group": "P4/mmm", "property": "dilute substitutional solute", "of": {"solute": "Ba"}, "method": {"name": "r²SCAN supercell, relaxed in a fixed cell and corrected for its strain", "program": "dft", "known_error": "In pure non-magnetic metals, plain r²SCAN missed 22 measured heats of solution by 0.13 eV on average and up to 0.5, 32 changes of volume by 0.6 Å³ and up to 3.8, with transition metals' the worst, and 18 bindings with a vacancy by 0.07 eV and up to 0.2, and all three heats at saturation were 0.3 to 0.7 eV too high; no compound was checked."}, "notes": ["One atom of Ba took the place of one of In or Pt or P in a supercell of 56 atoms that repeats every 10.6 Å, and the atoms were relaxed in the fixed cell. Each of four unlike sites was calculated.", "An element's sites are numbered in the order in which the structure lists them.", "The values leave out spin–orbit coupling."], "caution": "Some of these results are doubtful; see the notes after them.", "structure": {"cell": {"a": 3.963, "c": 7.025}, "sites": [["Pt", "1a", 0, 0, 0], ["Pt", "4i", 0, 0.5, 0.2977], ["In", "1c", 0.5, 0.5, 0], ["P", "1b", 0, 0, 0.5]], "relaxed_in": "r²SCAN", "starting_structure": "a calculated one from the Materials Project"}, "values": {"replaces": "In", "heat_of_solution_from_its_element_eV": -0.13, "chemical_potential_of_the_replaced_atom_for_that_heat_from_its_element_eV": -2.02, "heat_of_solution_at_saturation_eV": 3.2, "change_of_volume_Å3_per_solute_atom": 14.0}, "ground_state": {"method": "r²SCAN", "program": "dft", "energy_above_hull_meV_per_atom": 0, "magnetic_order": "none"}, "notes_on_the_results": {"notes": ["Its heat of solution on In is −0.13 eV, counted from bcc Ba (space group Im-3m), so dissolving it gives off heat. That is for the growth of the host that favours the solute most, with a chemical potential, counted from the element at 0 K, of −2.02 eV for In, in equilibrium with elemental Pt and solid Pt₅P₂ from the Materials Project. The heat would be 2.63 eV on Pt2, 3.55 eV on Pt1 and 4.21 eV on P, in the growth that favours each. So those differences needn't be site preferences. The Ba prefers the site of In to that of Pt2 by 3.07 eV where the host is grown poorest in In, the site of In to that of Pt2 by 1.74 eV where it is poorest in Pt, and the site of In to that of Pt2 by 2.79 eV where it is poorest in P. At saturation the heat on In is 3.20 eV, with chemical potentials, counted from the elements at 0 K, of −3.16 eV for Ba and −1.85 eV for In, in equilibrium with solid Ba₂Pt₈P (structure by analogy), solid BaPt₅ from the Materials Project and solid BaPt₆P₂ (structure by analogy). That heat depends on how stable solid Ba₂Pt₈P and solid BaPt₆P₂ really are, for which only a predicted structure was used. The higher the heat at saturation, the less dissolves.", "With the Ba on In, relaxing moves the nearest atoms: 12 Pt by 0.11 Å outwards. The Ba stays on the site, and as nearest neighbours has 12 Pt at 2.93 to 2.99 Å. By the cell's stress and the host's bulk modulus, each atom of Ba would swell the crystal by 14.0 Å³, or 89% of a mean atom's volume. For the fixed cell's strain, 0.10 eV has been taken off its energy there. For a large misfit, larger cells changed the heats by up to 0.2 eV in our three tests, and may change them by more. This state has no moments, and no run started with one on the solute.", "On Pt2 the Ba would change the volume by +24.7 Å³, and has 2 P at 2.79 Å, 7 Pt at 2.86 to 3.06 Å and 2 In at 3.30 Å. On Pt1 it would change the volume by +21.0 Å³, and has 8 Pt at 2.97 Å, 4 In at 3.00 Å and 2 P at 3.56 Å. On P it would change the volume by +29.5 Å³, ends 1.18 Å off the site, and has 4 Pt at 2.58 Å.", "No site between the atoms was calculated. Each cell was relaxed again after the Ba had been pushed 0.3 Å off its place, so that no symmetry could hold it. That lowered the cell's energy by 0.88 eV for the lone Ba on P, and the results above are for that form. A lower form may still have been missed. Zero-point motion and the entropy of vibrations are left out."]}, "run_times": {"this_property": ["Choice of a supercell: 2 s on 16 vCPUs (AMD EPYC).", "r²SCAN single point, 3 runs (7 atoms, 1,536 k-points): 19 to 25 s each on 4 vCPUs (AMD EPYC), summing to 63 s.", "r²SCAN single point, 12 runs (56 atoms): from 25 s (16 k-points, spin-polarised) to 5.2 min (192 k-points) on 16 vCPUs (AMD EPYC), summing to 19 min.", "r²SCAN relaxation in a fixed cell, 14 runs (56 atoms, 16 k-points): from 15 s (4 steps) to 1.8 min (8 steps) on 16 vCPUs (AMD EPYC), summing to 10 min.", "Together these used 7.9 vCPU-hours.", "Its runs, timed or not, include those on the perfect crystal, but not any shared ones behind its elements' energies and its competing phases."]}}